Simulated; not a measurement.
{"formula": "VMo2S4", "space_group": "C2/c", "property": "relaxed structure and formation energy", "method": {"name": "r²SCAN", "program": "dft", "known_error": "On compounds other than oxides and halides in our tests, it missed measured formation enthalpies by 0.06 eV per atom and volumes by 1.6% on average. Its competing phases and elements may have used any of our builds. Put on one zero, their energies agreed within 0.13 meV per atom in nine of ten, but about one magnetic run in fifty ended in another state."}, "notes": ["A learned potential took the relaxation's first steps, and DFT finished it. No distortion of lower symmetry was looked for, except any that an order of spins or orbitals brings, so the crystal may be unstable against one.", "The hull is built from a list of measured and predicted phases of these elements, in the same method. Most of those were relaxed by a learned potential and then loosely by DFT, which in a few left the potential's cell as it was.", "In our tests the cohesive energies of 22 transition metals missed by 0.4 eV per atom on average, and a compound carries its elements' errors in proportion.", "A label such as Mo1 counts that element's sites, in the structure's order.", "The formation energy is relative to bcc V, bcc Mo and orthorhombic S₈.", "Its gap is called direct or indirect in the zone of the magnetic cell, which is twice as large as the crystal's primitive cell and folds its bands.", "r²SCAN can choose the wrong magnetic order, or give one to a crystal that really has none."], "caution": "Some of these results are doubtful; see the notes after them.", "structure": {"cell": {"a": 11.954, "b": 6.509, "c": 13.091, "beta": 114.19}, "sites": [["V", "8f", 0.243, 0.1246, 0.2489], ["Mo", "8f", 0.0899, 0.1494, 0.9933], ["Mo", "8f", 0.0972, 0.4001, 0.4945], ["S", "8f", 0.0155, 0.1283, 0.1338], ["S", "8f", 0.0349, 0.3795, 0.6458], ["S", "8f", 0.2349, 0.1326, 0.8872], ["S", "8f", 0.2461, 0.3793, 0.3937]], "relaxed_in": "r²SCAN", "before_relaxation": {"source": "a calculated one from the Open Quantum Materials Database", "space_group": "C2/c", "cell": {"a": 12.068, "b": 6.447, "c": 12.75, "beta": 114.5}, "sites": [["V", "8f", 0.2468, 0.1249, 0.2496], ["Mo", "8f", 0.0898, 0.1389, 0.9908], ["Mo", "8f", 0.0953, 0.3897, 0.4919], ["S", "8f", 0.0248, 0.1271, 0.1424], ["S", "8f", 0.0361, 0.3774, 0.6493], ["S", "8f", 0.2342, 0.1289, 0.8857], ["S", "8f", 0.2403, 0.3775, 0.3889]]}}, "values": {"formation_energy_eV_per_atom": -0.997, "energy_above_hull_meV_per_atom": 8, "cohesive_energy_eV_per_atom": 4.96, "band_gap_eV": 0.31, "gap_is_direct": false, "least_direct_gap_eV": 0.33, "density_g_per_cm3": 5.31, "volume_Å3_per_atom": 16.59, "magnetic_order": "antiferromagnetic", "kind_of_order_is_decided_in_this_method": true, "net_moment_μB_per_formula_unit": 0.0, "dimensions_of_bonding": 3, "is_polar": false, "nearest_neighbours_Å": {"Mo–S": 2.35, "V–S": 2.44}, "neighbours": {"V": "6 S at 2.44 to 2.51 Å, 2 Mo at 3.09 and 3.11 Å and 2 V at 3.26 Å [VS₆ octahedron, angles 79 to 99°]", "Mo1 and Mo2": "6 S at 2.35 to 2.63 Å, 3 Mo at 2.72 to 2.96 Å and 1 V at 3.09 to 3.11 Å [MoS₆ octahedron, uneven bonds, angles 76 to 110°]", "S1": "3 Mo (1 at 2.35 and 2 at 2.43 Å) and 1 V at 2.51 Å", "S2": "3 Mo (2 at 2.36 and 1 at 2.39 Å) and 1 V at 2.44 Å", "S3 and S4": "2 V at 2.48 to 2.51 Å and 3 Mo at 2.48 to 2.63 Å"}, "lowest_mixture_of_other_formulas": [{"formula": "MoS2", "space_group": "P6_3/mmc", "share_of_atoms": 0.643, "formation_energy_eV_per_atom": -0.977, "structure_is_from": "the Materials Project"}, {"formula": "VS", "space_group": "P6_3/mmc", "share_of_atoms": 0.286, "formation_energy_eV_per_atom": -1.319, "structure_is_from": "the Materials Project"}, {"formula": "Mo", "share_of_atoms": 0.071}], "energy_above_that_mixture_meV_per_atom": 8}, "measured": ["Measured at an unlisted temperature, in space group C2/m: a = 12.827 Å, b = 3.236 Å, c = 5.949 Å and β = 114.68° (Wada et al., Journal of Solid State Chemistry 63, 369, 1986; COD 1530968). The relaxed volume is 3.5% larger. The relaxed crystal is less symmetric than the measured one: its cell's shape differs by strains of up to 1.3%, and its atoms are displaced by up to 0.17 Å. The measured crystal has a quarter as many atoms in its primitive cell.", "Measured on VMo2S4 (C2/m): volume 16.03 Å³/atom (diffraction)."], "notes_on_the_results": {"notes": ["Through its 6 S, V shares faces with 2 Mo, edges with 2 V, and corners with 12 Mo. Through its 6 S, each Mo shares a face with 1 V, edges with 6 Mo, and corners with 6 V.", "Another structure of this formula, a measured one (COD 1530968) in space group C2/m, lies 13 meV per atom above the crystal.", "Without a U, the gap in r²SCAN of a compound with moments on an open d shell can be several times too narrow."]}, "run_times": {"relaxation_and_ground_state": ["The learned potential PET-OMat, first guess at the structure, which DFT may not use (28 atoms): 14 s on 4 vCPUs (AMD EPYC).", "r²SCAN single point, 18 runs: from 9 s (28 atoms, 81 k-points, light settings) to 57 s (56 atoms, 50 k-points, spin-polarised, light settings) on 16 vCPUs (AMD EPYC), summing to 9.8 min.", "r²SCAN relaxation, 4 runs (spin-polarised): from 42 s (56 atoms, 24 k-points, 6 steps) to 88 s (28 atoms, 108 k-points, 10 steps) on 16 vCPUs (AMD EPYC), summing to 4.2 min.", "r²SCAN single point with band energies, 3 runs (56 atoms, 50 k-points, spin-polarised): from 88 s (bands at 30 k-points) to 2.6 min (bands at 73 k-points) on 16 vCPUs (AMD EPYC), summing to 5.8 min.", "Together these used 5.3 vCPU-hours."]}}